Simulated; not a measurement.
{"property": "how strain changes a hop's barrier", "host": "zinc-blende CdTe", "formula": "CdTe", "defect": "an interstitial Zr", "symbol": "Zr_i", "method": "Plane-wave PAW DFT, in a supercell of 256 sites with one k-point away from Γ, Gaussian smearing of 0.01 eV and no symmetry, at 0 K and without vibrations, dispersion or spin–orbit coupling. The starts are the lowest form and the highest saddle of the lowest path for long-range travel that a search with elastic bands had found in r²SCAN, without strain and with an older build. r²SCAN relaxed the atoms to 0.005 eV/Å without strain, and to 0.01 at each strain of the series. The saddle, to twice those forces, came from a minimum-mode search that tested its curvature and order once but not its ends, and was mostly followed by relaxations across that mode and our own Newton steps along it. HSE06 and PBEsol each moved the atoms again, without strain. Each method has its own lattice and elastic constants, and its cutoff's middle is 450 eV in r²SCAN, 390 eV in HSE06 and 390 eV in PBEsol. Each relaxed cell was searched for lower electronic states. A strained one starts from the unstrained structure and magnetic order, so another form may come lower under strain. Dipoles come from the stress less the perfect supercell's, averaged over the defect's own symmetry. Charged formation energies have Kumagai and Oba's correction, with r²SCAN's static permittivity and its slope in the strain. Their dipoles take the band edge's own slope, in place of the program's estimated offset. A barrier is a plain difference of energies.", "known_error": "This kind missed its check against measurements. The main methods missed five measured migration volumes, all small, by 93% of their mean size on average. Only one was in a host with a gap, germanium, where r²SCAN has the right sign but over twice the size. No saddle's anisotropy was checked. A migration volume can depend on the supercell's size, mostly in oxides and Ge. In r²SCAN a larger supercell changed 13 of 77 migration volumes by over 10% and 0.5 Å³, with a median of 19% among those. Ten of them were among the 32 in oxides, and two among the five in Ge.", "definitions": "Strain and stress are positive in tension. The conventional cell's a lies along x and its b in the plane of x and y, and tensors are listed as xx, yy, zz, yz, xz and xy. The elastic dipole is minus the formation energy's slope in the strain, with the atoms' chemical potentials fixed. The relaxation volume is that energy's slope in the pressure, where 1 Å³ is 6.24 meV/GPa. It's the crystal's change of volume at a fixed number of sites. An atom's listed neighbours are only its nearest, and may leave out bonds that are over about a tenth longer. A charged defect's values depend on where its electrons go, and have the Fermi level tied to the valence band's top unless they name the conduction band. Where a strain splits either edge, dipoles and slopes take its mean. The barrier is the saddle's energy over the lowest form's, which needn't lie beside it, and leaves out the defect's formation. The migration dipole is the saddle's less the mean over the lowest form's orientations, and a positive migration volume means that pressure raises the barrier. Under biaxial strain the crystal is a film on the named plane with a free face, and under uniaxial stress a bar along the named direction with free sides, both by linear elasticity. Slopes are for the printed orientation under each equivalent plane or direction. The series takes at each sign the one that lowers the energy most, as if the defect could turn, and does so for the form and the saddle separately, so it gives the easiest copy of this hop, which needn't be enough for long-range travel. The barrier's slopes hold only while a strain splits the lowest form's orientations by less than kT.", "notes": ["This charge needn't be the stable one at a given Fermi level."], "host_crystal": {"space_group": "F-43m", "a_b_c_Å": {"r²SCAN": [6.557, 6.557, 6.557], "HSE06": [6.564, 6.564, 6.564], "PBEsol": [6.489, 6.489, 6.489]}, "volume_per_atom_Å3": {"r²SCAN": 35.25, "HSE06": 35.35, "PBEsol": 34.16}, "bulk_modulus_GPa": {"r²SCAN": 40, "HSE06": 40, "PBEsol": 41}, "elastic_constants_in_r²SCAN_GPa": {"C11": 52, "C12": 35, "C44": 20}, "band_gap_eV": {"r²SCAN": 1.17, "HSE06": 1.5, "PBEsol": 0.65}, "gap_under_pressure_meV_per_GPa": {"r²SCAN": 79.7, "HSE06": 86.0, "PBEsol": 70.5}}, "lowest_form": {"charge": 4, "net_spin_μB": 0, "structure_in_r²SCAN": {"point_group_within_0.04_Å": "-43m", "in_words": "One Zr lies between the sites, with 4 Te at 2.77 Å. The host's other largest moves are Cd by 0.55 Å, Cd by 0.55 Å, Cd by 0.55 Å and Cd by 0.55 Å.", "nearest_atoms_Å": ["Zr 0.00 0.00 0.00", "Te 1.60 1.60 1.60", "Te 1.60 -1.60 -1.60", "Te -1.60 -1.60 1.60", "Te -1.60 1.60 -1.60", "Cd -3.60 -3.60 3.60", "Cd 3.60 3.60 3.60", "Cd 3.60 -3.60 -3.60", "Cd -3.60 3.60 -3.60"]}, "Bader_charges_and_volumes_in_r²SCAN": "Zr +1.69 e and 17.5 Å³; the perfect host's Cd +0.62 e and 24.9 Å³; the perfect host's Te -0.62 e and 45.6 Å³", "elastic_dipole_eV": {"r²SCAN": [18.4, 18.4, 18.4, 0.0, 0.0, 0.0], "HSE06": [19.1, 19.1, 19.1, 0.0, 0.0, 0.0], "PBEsol": [17.1, 17.1, 17.1, 0.0, 0.0, 0.0]}, "relaxation_volume_Å3": {"r²SCAN": 73.0, "HSE06": 77.4, "PBEsol": 66.3}, "relaxation_volume_with_the_Fermi_level_at_the_conduction_band_Å3": {"r²SCAN": 124.0, "HSE06": 132.5, "PBEsol": 111.4}}, "saddle": {"charge": 4, "net_spin_μB": 0, "structure_in_r²SCAN": {"point_group_within_0.04_Å": "1", "in_words": "One Zr lies between the sites, with 4 Te at 2.75 to 2.95 Å. One Cd lies between the sites, with 4 Te at 2.82 to 2.89 Å and 1 Cd at 3.31 Å. A site of Cd, which in the perfect crystal has 4 neighbours at a mean 2.84 Å, is empty, with 2 Te at 2.48 to 2.54 Å, 1 Te at 2.98 Å and 1 Te at 3.13 Å from its middle. The host's other largest moves are Te by 1.05 Å, Cd by 0.59 Å, Cd by 0.51 Å and Cd by 0.42 Å.", "nearest_atoms_Å": ["Zr 1.51 -0.39 -0.82", "Cd -2.41 0.19 0.42", "Te -0.47 1.72 1.79", "Te 2.46 -1.36 1.67", "Te 2.56 2.13 -1.17", "Te -1.02 -1.54 -1.36", "Te -4.08 -1.40 2.12", "Te -4.08 1.91 -1.19", "Te 2.17 -1.09 -3.60", "Cd -2.21 0.34 3.73", "Cd 4.46 0.44 -2.68", "Cd 0.99 -3.58 -2.96", "Cd 4.54 -3.44 -6.47"]}, "Bader_charges_and_volumes_in_r²SCAN": "Zr +1.78 e and 18.7 Å³; Cd +0.60 e and 21.9 Å³", "elastic_dipole_eV": {"r²SCAN": [17.0, 18.0, 11.6, 0.6, 0.4, 0.4], "HSE06": [17.8, 19.1, 13.0, 1.0, 0.1, 0.0], "PBEsol": [15.1, 16.3, 10.8, 0.3, 0.7, 0.8]}, "relaxation_volume_Å3": {"r²SCAN": 61.6, "HSE06": 67.4, "PBEsol": 54.5}, "relaxation_volume_with_the_Fermi_level_at_the_conduction_band_Å3": {"r²SCAN": 112.6, "HSE06": 122.5, "PBEsol": 99.6}}, "hop": {"largest_moves_between_its_ends": "Zr by (-1.3, 1.2, 0.7) Å and Te by (-0.6, 0.6, 1.0) Å", "barrier_eV": {"r²SCAN": 1.49, "HSE06": 1.61, "PBEsol": 1.45}, "migration_dipole_eV": {"r²SCAN": [-1.3, -0.3, -6.7, 0.6, 0.4, 0.4], "HSE06": [-1.2, 0.0, -6.0, 1.0, 0.1, 0.0], "PBEsol": [-1.9, -0.8, -6.2, 0.3, 0.7, 0.8]}, "migration_volume_Å3": {"r²SCAN": -11.1, "HSE06": -9.7, "PBEsol": -11.5}, "slopes_of_the_barrier": {"meV_per_%_of_biaxial_strain": {"(0 0 1)": {"r²SCAN": -74, "HSE06": -67, "PBEsol": -57}, "(0 1 0)": {"r²SCAN": 77, "HSE06": 72, "PBEsol": 72}, "(1 0 0)": {"r²SCAN": 53, "HSE06": 45, "PBEsol": 43}}, "meV_per_%_of_strain_under_uniaxial_stress": {"[1 1 0]": {"r²SCAN": -41, "HSE06": -33, "PBEsol": -36}, "[1 -1 0]": {"r²SCAN": -33, "HSE06": -33, "PBEsol": -21}, "[1 0 -1]": {"r²SCAN": 43, "HSE06": 36, "PBEsol": 43}, "[0 1 1]": {"r²SCAN": 21, "HSE06": 12, "PBEsol": 19}, "[0 1 -1]": {"r²SCAN": 32, "HSE06": 32, "PBEsol": 25}, "[1 0 1]": {"r²SCAN": 34, "HSE06": 35, "PBEsol": 28}}}, "classical_rates_with_an_assumed_prefactor_of_1e13_per_s": {"at_400_°C": {"log10_of_hops_per_s": {"r²SCAN": 1.9, "HSE06": 1.0, "PBEsol": 2.1}, "factor_at_1_GPa_of_pressure": {"r²SCAN": 3.3, "HSE06": 2.8, "PBEsol": 3.5}, "range_of_the_methods_in_decades": 1.1}}}, "agreement_of_the_methods": "Each of the defect's volumes and slopes has 3 methods. Of the 14 that aren't close to zero, they agree on every sign, and their range is a median 19% of the largest size.", "series_in_r²SCAN": {"hydrostatic_pressure": {"volume_change_%": [-1.5, 0.0, 1.5], "pressure_GPa": [0.63, 0.0, -0.58], "lowest_form": {"mean_distance_from_Zr_to_its_4_nearest_Te_Å": [2.763, 2.765, 2.766]}, "saddle": {"mean_distance_from_Zr_to_its_4_nearest_Te_Å": [2.841, 2.84, 2.838]}, "barrier_eV": [1.441, 1.488, 1.525]}, "biaxial_strain_on_(0 0 1)_unless_another_is_named": {"strain_%": [-2.0, -1.0, 0.0, 1.0, 2.0], "stress_GPa": [-0.84, -0.41, 0.0, 0.38, 0.74], "volume_change_per_unit_strain": 0.65, "lowest_form": {"mean_distance_from_Zr_to_its_4_nearest_Te_Å": [2.763, 2.764, 2.765, 2.765, 2.767]}, "saddle": {"plane": ["(0 1 0)", "(0 1 0)", null, "(0 0 1)", "(0 0 1)"], "mean_distance_from_Zr_to_its_4_nearest_Te_Å": [2.836, 2.839, 2.84, 2.835, 2.83]}, "barrier_eV": [1.32, 1.407, 1.488, 1.412, 1.334]}, "uniaxial_stress_along_[1 1 0]_unless_another_is_named": {"strain_%": [-1.0, 0.0, 1.0], "stress_GPa": [-0.4, 0.0, 0.39], "volume_change_per_unit_strain": 0.33, "lowest_form": {"mean_distance_from_Zr_to_its_4_nearest_Te_Å": [2.765, 2.765, 2.765]}, "saddle": {"direction": ["[1 0 -1]", null, "[1 1 0]"], "mean_distance_from_Zr_to_its_4_nearest_Te_Å": [2.842, 2.84, 2.84]}, "barrier_eV": [1.443, 1.488, 1.447]}}, "run_times": ["r²SCAN relaxation and search for lower states of the perfect supercell, in the DFT code (256 atoms): 874 s on 32 vCPUs (Intel Xeon).", "r²SCAN relaxation and search for lower states, in the DFT code (257 atoms): 1,731 s on 32 vCPUs (AMD EPYC 9755).", "r²SCAN relaxations and searches for lower states under strain of the perfect supercell, in the DFT code, 5 runs (256 atoms): 649 to 2,309 s each on 32 vCPUs (AMD EPYC, AMD EPYC 9755).", "r²SCAN relaxations and searches for lower states under strain, in the DFT code (257 atoms): 12,814 s on 32 vCPUs (Intel Xeon 6975P-C).", "r²SCAN saddle search and search for lower states, in the DFT code, in which at least one calculation stopped for want of memory (257 atoms): 5,970 s on 32 vCPUs (AMD EPYC 9755).", "r²SCAN saddle search and search for lower states, in the DFT code (257 atoms): 2,989 s on 32 vCPUs (AMD EPYC).", "r²SCAN saddle searches and searches for lower states under strain, in the DFT code, in which at least one calculation stopped for want of memory (257 atoms): 5,772 s on 32 vCPUs (AMD EPYC 9755).", "r²SCAN saddle searches and searches for lower states under strain, in the DFT code (257 atoms): 7,469 s on 32 vCPUs (AMD EPYC).", "HSE06 relaxation and search for lower states of the perfect supercell, in the DFT code (256 atoms): 171 s on one H100.", "HSE06 relaxation and search for lower states, in the DFT code (257 atoms): 184 s on one H100.", "HSE06 saddle search and search for lower states, in the DFT code (257 atoms): 232 s on one H100.", "PBEsol relaxation and search for lower states of the perfect supercell, in the DFT code (256 atoms): 576 s on 32 vCPUs (AMD EPYC 9755).", "PBEsol relaxation and search for lower states, in the DFT code (257 atoms): 896 s on 32 vCPUs (AMD EPYC 9755).", "PBEsol saddle search and search for lower states, in the DFT code (257 atoms): 1,184 s on 32 vCPUs (AMD EPYC 9755)."]}